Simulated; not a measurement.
{"formula": "Tl3Cd2SnF9", "space_group": "P-3m1", "property": "electric field gradients and quadrupole couplings", "method": {"name": "r²SCAN", "program": "dft", "known_error": "In our tests on 74 crystals, 83 quadrupole couplings of various elements lay typically 10% from the measured ones, and within 25% four times in five, though small ones can be far off."}, "notes": ["The gradients are for atoms at rest. Vzz is the tensor's principal value of largest size. A site's number counts its element's sites in the structure's order.", "Spin–orbit coupling is left out, which can move the gradients at and beside Tl and Sn. In our tests it moved some heavy elements' by next to nothing, and Bi's in Bi₂Se₃ by over half.", "We haven't compared a gradient at Tl1 and Tl2 with measurement, so the known error doesn't cover it.", "The remaining notes are on the crystal's structure and ground state.", "Without spin–orbit coupling, the gap in r²SCAN of a halide of Tl or Pb is typically about 10% too narrow.", "With spin–orbit coupling a gap in r²SCAN is usually too narrow, so it needn't be nearer the real one than the gap without."], "values": {"sites": {"Tl1": {"Vzz_1e21_V_per_m2": -3.94, "asymmetry": 0.0}, "Tl2": {"Vzz_1e21_V_per_m2": 0.74, "asymmetry": 0.0}, "Cd": {"Vzz_1e21_V_per_m2": 1.69, "asymmetry": 0.0, "Vzz_axis": "along c"}, "Sn": {"Vzz_1e21_V_per_m2": -4.19, "asymmetry": 0.0}, "F1": {"Vzz_1e21_V_per_m2": 6.32, "asymmetry": 0.32}, "F2": {"Vzz_1e21_V_per_m2": 6.17, "asymmetry": 0.14}}}, "structure": {"cell": {"a": 6.276, "c": 8.029}, "sites": [["Tl", "1a", 0, 0, 0], ["Tl", "2d", "1/3", "2/3", 0.2825], ["Cd", "2d", "1/3", "2/3", 0.8343], ["Sn", "1b", 0, 0, 0.5], ["F", "3e", 0.5, 0, 0], ["F", "6i", 0.1627, 0.8373, 0.6904]], "relaxed_in": "r²SCAN", "starting_structure": "a calculated one from the Alexandria database"}, "ground_state": {"method": "r²SCAN", "program": "dft", "energy_above_hull_meV_per_atom": 62, "magnetic_order": "none"}, "run_times": {"this_property": ["r²SCAN single point with electric field gradients (15 atoms, 144 k-points): 14 s on 4 vCPUs (Intel Xeon)."]}}